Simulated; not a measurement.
{"formula": "Sc6Ir5Pt", "space_group": "Cmmm", "property": "Bader charges", "method": {"name": "r²SCAN, with Bader's analysis of the density", "program": "our DFT code", "known_error": "In our tests on over 100 crystals, our DFT code's and VASP's mean charges of an element differed by 0.01 e in the median, and by about 0.3 e at most, in perchlorates, where our DFT code's match a calculation with all the electrons."}, "notes": ["A Bader charge is not an oxidation state: in a salt it's usually smaller, and in an alloy it also counts how the atoms share the space.", "Our own script averages the atoms' charges, and gives any maximum of the density on a bond between two like atoms of a non-metal or metalloid to those atoms.", "Electrons between the atoms, as in an electride, count as an atom's unless the density has a maximum there.", "The values leave out spin–orbit coupling."], "caution": "The crystal's structure or ground state is in some doubt; see the notes after the results.", "values": {"mean_charges_e": {"Sc": 1.64, "Ir": -1.66, "Pt": -1.57}, "mean_basin_volumes_Å3": {"Sc": 9.5, "Ir": 24.1, "Pt": 23.7}}, "structure": {"cell": {"a": 4.584, "b": 13.751, "c": 6.385}, "sites": [["Sc", "4k", 0, 0, 0.248], ["Sc", "8n", 0, 0.3323, 0.2494], ["Ir", "2b", 0.5, 0, 0], ["Ir", "4i", 0, 0.1664, 0], ["Ir", "4j", 0, 0.1667, 0.5], ["Pt", "2c", 0.5, 0, 0.5]], "relaxed_in": "r²SCAN", "starting_structure": "a calculated one from the Alexandria database"}, "ground_state": {"method": "r²SCAN", "program": "our DFT code", "energy_above_hull_meV_per_atom": 15, "magnetic_order": "ferromagnetic", "kind_of_order_is_decided_in_this_method": false}, "notes_on_the_results": {"notes": ["The remaining notes are on the crystal's structure and ground state.", "The magnetic order is undecided, since a rougher run with opposed spins, which are slight within the atomic spheres, ended near or below parallel spins and wasn't followed up. DFT often gives a metal weak moments that the real one lacks, so this one's may not be real."]}, "run_times": {"this_property": ["Our DFT code, r²SCAN single point with Bader charges (12 atoms, 432 k-points, spin-polarised): 45 s on 16 vCPUs (AMD EPYC)."]}}